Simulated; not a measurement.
{"formula": "NaSrTbCl6", "space_group": "P-31c", "property": "electric field gradients and quadrupole couplings", "method": {"name": "r²SCAN+rVV10", "program": "our DFT code", "known_error": "In our tests on 74 crystals, 83 quadrupole couplings of various elements lay typically 10% from the measured ones, and within 25% four times in five, though small ones can be far off."}, "notes": ["The gradients are for atoms at rest. Vzz is the tensor's principal value of largest size. A coupling is the size of eQVzz/h, for the isotope's tabulated quadrupole moment Q (Stone, IAEA, INDC(NDS)-0833, 2021).", "Any hyperfine field from the 4f moments of Tb is left out.", "The remaining notes are on the crystal's structure and ground state.", "Tb is calculated as trivalent, with its 4f electrons held in the core, so their moment and levels are left out. Its PAW file is pslibrary's, regenerated with an added f projector that was set by agreement with VASP.", "The gap in r²SCAN+rVV10 is usually too narrow, but the 4f levels that are left out, above all Pr's and Tb's, can really lie inside a wide gap, and make the real one narrower still."], "caution": "Some of these results are doubtful; see the notes after them.", "structure": {"cell": {"a": 6.893, "c": 12.424}, "sites": [["Na", "2c", "1/3", "2/3", 0.25], ["Sr", "2b", 0, 0, 0], ["Tb", "2d", "2/3", "1/3", 0.25], ["Cl", "12i", 0.0114, 0.3555, 0.6291]], "relaxed_in": "r²SCAN+rVV10", "starting_structure": "a calculated one from the Alexandria database"}, "values": {"sites": {"Na": {"Vzz_1e21_V_per_m2": 0.062, "asymmetry": 0.0, "isotope": "23Na", "quadrupole_coupling_size_MHz": 0.155, "highest_NQR_line_MHz": 0.078}, "Sr": {"Vzz_1e21_V_per_m2": 0.69, "asymmetry": 0.0, "isotope": "87Sr", "quadrupole_coupling_size_MHz": 5.08, "highest_NQR_line_MHz": 0.847}, "Tb": {"Vzz_1e21_V_per_m2": null}, "Cl": {"Vzz_1e21_V_per_m2": 4.12, "asymmetry": 0.81, "Vzz_axis": "at 21° to its shortest bond (to Tb)", "isotope": "35Cl", "quadrupole_coupling_size_MHz": 8.15, "highest_NQR_line_MHz": 4.5}}}, "ground_state": {"method": "r²SCAN+rVV10", "program": "our DFT code", "energy_above_hull_meV_per_atom": 30, "magnetic_order_without_4f_moments": "none"}, "notes_on_the_results": {"notes": ["In 10²¹ V/m², Vzz comes out as +0.98 (asymmetry 0.00) at Tb. That isn't given as a value, since the 4f electrons are frozen as a round shell, which leaves out their own gradient.", "By Löwdin's projections, Cl's p orbital along the axis of Vzz holds 1.79 electrons, and the two across it 1.87 each on average. These counts move charge from anions to cations, so they compare only between sites with like neighbours, and to about 0.03 electron. In our tests an imbalance of under 0.2 electron followed the gradient poorly.", "Where the asymmetry is near 1, Vzz's sign and axis say little."]}, "run_times": {"this_property": ["Our DFT code, r²SCAN+rVV10 single point with electric field gradients (18 atoms, 75 k-points): 39 s on 4 vCPUs (Intel Xeon).", "Our DFT code, r²SCAN+rVV10 single point (18 atoms, 75 k-points): 42 s on 4 vCPUs (Intel Xeon).", "Together these used 5.4 vCPU-minutes."]}}